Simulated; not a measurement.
{"material": "AlN with Y on 25% of the cation sites, with the dopants in quasi-random arrangement 2, stress-free", "series": ["AlN with 12 Y on cation sites, in a cell of 48 formula units, stress-free: the dopants' arrangement changes", "AlN with 12 X on cation sites, in a cell of 48 formula units, with the dopants in quasi-random arrangement 2, stress-free: the element X changes", "AlN with n Y on cation sites, in a cell of 48 formula units, with the dopants in quasi-random arrangement 2, stress-free: the number n changes"], "method": "Plane-wave PAW DFT in our DFT code, with static nuclei, in a neutral periodic cell of 48 formula units, Al36Y12N48. Structures were searched with the learned potential PET-MAD, which also proposed the steps, and relaxed on r²SCAN+rVV10's forces at the k-point (¼, ¼, ¼). Values in r²SCAN, PBEsol and LDA are each relaxed again in that functional, on its own lattice, and HSE06's are single points on the r²SCAN+rVV10 structures. Energies, gaps and charges are taken on four k-points that include Γ, after a search for lower electronic states, which also tries spin in the main method, and in the others if the gap is narrow. A gap is between the last filled and the first empty level there, a defect's included. The smooth cutoff is centred at 570 eV, or 510 eV in HSE06. The cell's size and c/a are free, and it keeps its hexagonal shape. The cations are in one fixed quasi-random arrangement. Coordinations are Hoppe's effective ones, with their weighted bond lengths. The dopants' and vacancies' sites aren't searched again in the reversed state, so it can differ in energy. Uniform reversal is a climbing elastic band on which the columns of atoms along c are held in step. The atoms are otherwise free. A barrier is its top over the starting state. That top wasn't tested for a second unstable direction, so a lower way may lie beside it. The polarisation is half the charge that a reversal moves along c, by Berry phases. Those phases, and the images' and the reversed state's energies, are at (¼, ¼, ¼). The steepest slope is the field along c at which the band's own path would run downhill throughout. Nothing is relaxed in a field, so it only estimates the intrinsic coercive field. Real films switch by nuclei and moving walls, at lower fields. The free path holds no atoms, and its barrier depends on the cell's size. It was searched with PET-MAD, on which its way between the saddles rests. The other methods have only the saddle that is highest in the main one.", "known_errors": ["The checks against measurements give mean differences, for r²SCAN+rVV10 unless another method is named. Our marks were set beforehand. A value's is in brackets, and changes between compositions or stresses have to be within 50% of their size, with 80% going the right way.", "The polarisation, against the remanent one of AlScN, AlBN, AlYN, AlGdN, GaScN and ZnMgO films: 7% off on 15 values (mark 10%); the changes are 37% off; 6 of 6 go the right way. This met our marks.", "The steepest slope of a uniform reversal's energy against its polarisation, in stress-free cells, against alloy films' coercive fields: 4.0 times as large on 9 values (mark 50%). This missed our marks. In clamped AlScN it's 6 times. Films switch by nuclei and moving walls.", "That slope's relative changes, against those of coercive fields: the changes are 39% off; 12 of 14 go the right way. This met our marks.", "Barriers have no measured values. Other dopants weren't checked, nor the effects of vacancies.", "VASP's r²SCAN+rVV10 differs by 1% on 6 barriers (of 228 meV per formula unit on average).", "In undoped crystals, on 24 barriers (of 409 meV per formula unit on average), the differences from the RPA are 3% for r²SCAN+rVV10, 4% for r²SCAN, 8% for PBEsol, 4% for LDA and 2% for HSE06.", "The free path is searched twice, the second time harder, and the lower sound one is kept. ", "Our DFT code warns that the Berry phases' mesh is coarse, but 2×2×4 k-points changed 7 polarisations by 0.2% at most.", "Another quasi-random arrangement of the dopants changed 12 uniform barriers by 4% on average, and 19 meV per formula unit at most."], "starting_state": {"r²SCAN+rVV10": {"a_A": 3.293, "c_A": 5.101, "c_over_a": 1.549, "mean_u": 0.3912, "least_and_most_buckling_of_a_column_A": [0.23, 0.69], "volume_per_cation_site_A3": 23.95, "by_element": {"Al": {"coordination": 3.9, "bond_A": 1.913, "bader_charge_e": 2.48}, "Y": {"coordination": 4.1, "bond_A": 2.224, "bader_charge_e": 1.98}, "N": {"coordination": 3.5, "bond_A": 1.945, "bader_charge_e": -2.36}}}, "gap_eV": {"r²SCAN+rVV10": 3.5, "HSE06": 4.24}}, "uniform_reversal": {"by the layered hexagonal structure": {"motion": "Each buckled layer flattens, and buckles the other way.", "barrier_meV_per_formula_unit": {"r²SCAN+rVV10": 208.2, "r²SCAN": 215.9, "PBEsol": 164.5, "LDA": 165.2, "HSE06": 201.4}, "polarisation_uC_per_cm2": {"r²SCAN+rVV10": 111.2, "r²SCAN": 111.2, "PBEsol": 110.1, "LDA": 111.6}, "steepest_slope_as_a_field_there_and_back_MV_per_cm": {"r²SCAN+rVV10": [25.1, 26.3], "r²SCAN": [26.3, 27.4], "PBEsol": [20.6, 21.9], "LDA": [21.2, 22.5]}, "reversed_state's_energy_meV_per_formula_unit": {"r²SCAN+rVV10": -6.7, "r²SCAN": -6.4, "PBEsol": -5.7, "LDA": -6.1}, "r²SCAN+rVV10": {"anions'_mean_travel_against_the_cations_A": 1.109, "effective_charge_of_an_anion_over_that_travel_e": -3.0, "images": {"charge_switched_uC_per_cm2": [0.0, 5.7, 14.6, 27.7, 47.1, 75.8, 112.5, 147.7, 175.9, 195.2, 208.3, 216.7, 222.3], "energy_meV_per_formula_unit": [0.0, 9.8, 40.2, 88.5, 145.1, 191.8, 208.1, 192.3, 144.2, 85.0, 34.5, 3.6, -6.7], "largest_force_left_eV_per_A": 0.04}}, "top": {"r²SCAN+rVV10": {"a_A": 3.471, "c_A": 4.428, "c_over_a": 1.276, "mean_u": 0.5011, "least_and_most_buckling_of_a_column_A": [-0.02, 0.01], "volume_per_cation_site_A3": 23.1, "by_element": {"Al": {"coordination": 4.2, "bond_A": 1.961, "bader_charge_e": 2.5}, "Y": {"coordination": 4.8, "bond_A": 2.241, "bader_charge_e": 1.97}, "N": {"coordination": 4.0, "bond_A": 2.001, "bader_charge_e": -2.37}}}, "gap_eV": {"r²SCAN+rVV10": 2.23, "HSE06": 2.95}}}}, "lowest_free_path_found": {"search": "PET-MAD relaxed 10 paths, towards 1 reversed state. The one that was kept, by its r²SCAN+rVV10 top, began as the route by the layered hexagonal structure, taken by single columns. It has 19 high summits in PET-MAD, of which r²SCAN+rVV10 refined 1.", "barrier_meV_per_formula_unit": {"r²SCAN+rVV10": 50.7, "r²SCAN": 47.5, "PBEsol": 50.7, "LDA": 53.3, "HSE06": 47.0}, "r²SCAN+rVV10": {"barrier_eV_per_cell": 2.43, "barrier_over_the_lowest_uniform_one": 0.24, "columns_at_the_top": {"under a fifth of the way": 8, "on their way": 1, "over four fifths of the way": 15}}, "top": {"r²SCAN+rVV10": {"a_A": 3.301, "c_A": 5.155, "c_over_a": 1.562, "mean_u": 0.5386, "least_and_most_buckling_of_a_column_A": [-0.72, 0.69], "volume_per_cation_site_A3": 24.32, "by_element": {"Al": {"coordination": 3.8, "bond_A": 1.905, "bader_charge_e": 2.48}, "Y": {"coordination": 4.2, "bond_A": 2.233, "bader_charge_e": 1.99}, "N": {"coordination": 3.5, "bond_A": 1.938, "bader_charge_e": -2.36}}}, "gap_eV": {"r²SCAN+rVV10": 3.23, "HSE06": 3.91}}}, "changes": {"from": "AlN with Y on 25% of the cation sites, stress-free", "the barrier to uniform reversal by the layered hexagonal structure, in meV per formula unit": {"r²SCAN+rVV10": -26.0, "r²SCAN": -25.9, "PBEsol": -24.2, "LDA": -25.5, "HSE06": -25.1, "methods_agree_on_the_sign": "yes"}, "the barrier on the lowest free path found, in meV per formula unit": {"r²SCAN+rVV10": -7.7, "r²SCAN": -6.1, "PBEsol": -8.8, "LDA": -9.6, "HSE06": -5.9, "methods_agree_on_the_sign": "yes"}, "the polarisation that reverses by the layered hexagonal structure, in μC/cm²": {"r²SCAN+rVV10": -1.0, "r²SCAN": -1.0, "PBEsol": -0.9, "LDA": -0.9, "methods_agree_on_the_sign": "yes"}}, "r²SCAN+rVV10_structure_at_the_top_by_the_layered_hexagonal_structure": {"cell_A": [[10.412, 0.0, 0.0], [0.0, 12.023, 0.0], [0.0, 0.0, 8.857]], "fractional_positions": {"Al": "0.9971 0.0038 0.9610; 0.1515 0.2500 0.9767; 0.0089 0.1658 0.2310; 0.1531 0.4180 0.2369; 0.9997 0.0023 0.4824; 0.1599 0.2567 0.4685; 0.0088 0.1673 0.7143; 0.1543 0.4131 0.7066; 0.1556 0.7607 0.9632; 0.0112 0.6651 0.2338; 0.1596 0.9172 0.2269; 0.9961 0.5017 0.4739; 0.1570 0.7527 0.4804; 0.0095 0.6703 0.7117; 0.1543 0.9192 0.7176; 0.3232 0.1782 0.2286; 0.4922 0.2555 0.4716; 0.3175 0.1812 0.7168; 0.4948 0.4199 0.7096; 0.3056 0.6767 0.2309; 0.4982 0.9262 0.2246; 0.3105 0.5058 0.4781; 0.3207 0.6694 0.7109; 0.6798 0.9990 0.9776; 0.8434 0.2383 0.9854; 0.6694 0.1637 0.2315; 0.8429 0.4023 0.2413; 0.6747 0.0006 0.4681; 0.8453 0.2429 0.4608; 0.8418 0.4030 0.7034; 0.6799 0.4833 0.9727; 0.8527 0.7532 0.9679; 0.7262 0.6355 0.2267; 0.6814 0.4848 0.4723; 0.8507 0.7487 0.4762; 0.8454 0.9169 0.7173", "Y": "0.9794 0.5022 0.9716; 0.3219 0.0045 0.9758; 0.5041 0.2525 0.9741; 0.4935 0.4291 0.2347; 0.3250 0.0086 0.4711; 0.3131 0.5046 0.9641; 0.5086 0.7360 0.9913; 0.5073 0.7353 0.4556; 0.5044 0.9155 0.7238; 0.6770 0.1728 0.7150; 0.8421 0.9168 0.2247; 0.6878 0.6498 0.7221", "N": "0.0194 0.0120 0.2257; 0.1589 0.2583 0.2324; 0.0065 0.1630 0.4715; 0.1543 0.4168 0.4762; 0.0000 0.0067 0.7196; 0.1601 0.2544 0.7139; 0.0018 0.1619 0.9747; 0.1461 0.4001 0.9705; 0.9950 0.5006 0.2397; 0.1548 0.7592 0.2311; 0.0054 0.6638 0.4774; 0.1447 0.9094 0.4802; 0.9917 0.5029 0.7057; 0.1648 0.7561 0.7145; 0.0070 0.6823 0.9689; 0.1409 0.9132 0.9657; 0.3243 0.0043 0.2233; 0.4998 0.2419 0.2379; 0.3252 0.1929 0.4616; 0.4974 0.4264 0.4848; 0.3098 0.0189 0.7215; 0.4774 0.2585 0.7073; 0.3112 0.1861 0.9845; 0.5114 0.4385 0.9586; 0.3000 0.5144 0.2386; 0.4586 0.7652 0.2243; 0.3074 0.6640 0.4768; 0.5167 0.9232 0.4631; 0.3179 0.5007 0.7045; 0.4919 0.7287 0.7229; 0.3068 0.6840 0.9687; 0.5214 0.9247 0.9864; 0.6579 0.0065 0.2313; 0.8437 0.2419 0.2339; 0.6722 0.1696 0.4600; 0.8428 0.4044 0.4689; 0.6905 0.9930 0.7168; 0.8622 0.2518 0.7156; 0.6901 0.1548 0.9892; 0.8164 0.3892 0.9766; 0.6923 0.4863 0.2356; 0.8547 0.7364 0.2289; 0.7030 0.6473 0.4556; 0.8398 0.9160 0.4836; 0.6758 0.4667 0.7088; 0.8595 0.7586 0.7165; 0.7119 0.6430 0.9920; 0.8383 0.9150 0.9615"}}, "run_times": ["one route's r²SCAN+rVV10 relaxations and elastic bands in our DFT code, with starts and steps from PET-MAD (96 atoms): 1,013 s on 8 vCPUs (AMD EPYC 9755).", "a search for paths with PET-MAD, and its r²SCAN+rVV10 saddles in our DFT code, 2 runs (96 atoms): 2,647 to 5,049 s each on 16 vCPUs (AMD EPYC 9755, Intel Xeon 6975P-C).", "r²SCAN+rVV10 single points in our DFT code, with a search for lower electronic states and Bader charges (96 atoms): 896 s on 8 vCPUs (AMD EPYC 9755).", "the phases, bands and saddle relaxed again in r²SCAN, in our DFT code, with steps from PET-MAD (96 atoms): 506 s on 8 vCPUs (AMD EPYC 9755).", "r²SCAN single points in our DFT code, with a search for lower electronic states (96 atoms): 303 s on 8 vCPUs (AMD EPYC 9755).", "the phases, bands and saddle relaxed again in PBEsol, in our DFT code, with steps from PET-MAD (96 atoms): 651 s on 8 vCPUs (AMD EPYC 9755).", "PBEsol single points in our DFT code, with a search for lower electronic states (96 atoms): 77 s on 8 vCPUs (AMD EPYC 9755).", "the phases, bands and saddle relaxed again in LDA, in our DFT code, with steps from PET-MAD (96 atoms): 346 s on 8 vCPUs (AMD EPYC 9755).", "LDA single points in our DFT code, with a search for lower electronic states (96 atoms): 82 s on 8 vCPUs (AMD EPYC 9755).", "HSE06 single points in our DFT code, with a search for lower electronic states (96 atoms): 33 s on one H100.", "r²SCAN+rVV10 single points in our DFT code, with a search for lower electronic states and Berry phases (96 atoms): 476 s on 8 vCPUs (AMD EPYC 9755).", "r²SCAN single points in our DFT code, with a search for lower electronic states and Berry phases (96 atoms): 369 s on 8 vCPUs (AMD EPYC 9755).", "PBEsol single points in our DFT code, with a search for lower electronic states and Berry phases (96 atoms): 98 s on 8 vCPUs (AMD EPYC 9755).", "LDA single points in our DFT code, with a search for lower electronic states and Berry phases (96 atoms): 120 s on 8 vCPUs (AMD EPYC 9755)."]}